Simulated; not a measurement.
{"formula": "(VO)2(SeO3)3", "space_group": "P2_1/c", "property": "electric field gradients and quadrupole couplings", "method": {"name": "r²SCAN", "program": "dft", "known_error": "In our tests on 74 crystals, 83 quadrupole couplings of various elements lay typically 10% from the measured ones, and within 25% four times in five, though small ones can be far off."}, "notes": ["The gradients are for atoms at rest. Vzz is the tensor's principal value of largest size. A coupling is the size of eQVzz/h, for the isotope's tabulated quadrupole moment Q (Stone, IAEA, INDC(NDS)-0833, 2021). A site's number counts its element's sites in the structure's order.", "The remaining notes are on the crystal's structure and ground state.", "In our tests on thirteen oxides of pentavalent V, the gap in r²SCAN was from 13% narrower than the measured one to 30% wider, and more often wider."], "values": {"sites": {"V1": {"Vzz_1e21_V_per_m2": -1.54, "asymmetry": 0.31, "Vzz_axis": "at 90° to its shortest bond (to O)", "isotope": "51V", "quadrupole_coupling_size_MHz": 1.93, "highest_NQR_line_MHz": 0.41}, "V2": {"Vzz_1e21_V_per_m2": -3.35, "asymmetry": 0.29, "Vzz_axis": "at 31° to its shortest bond (to O)", "isotope": "51V", "quadrupole_coupling_size_MHz": 4.21, "highest_NQR_line_MHz": 0.895}, "Se1": {"Vzz_1e21_V_per_m2": -34.1, "asymmetry": 0.28}, "Se2": {"Vzz_1e21_V_per_m2": -34.6, "asymmetry": 0.2}, "Se3": {"Vzz_1e21_V_per_m2": -35.6, "asymmetry": 0.19}, "O1": {"Vzz_1e21_V_per_m2": 13.2, "asymmetry": 0.31, "isotope": "17O", "quadrupole_coupling_size_MHz": 8.15, "highest_NQR_line_MHz": 2.4}, "O2": {"Vzz_1e21_V_per_m2": 13.9, "asymmetry": 0.22, "isotope": "17O", "quadrupole_coupling_size_MHz": 8.61, "highest_NQR_line_MHz": 2.56}, "O3": {"Vzz_1e21_V_per_m2": 14.2, "asymmetry": 0.09, "isotope": "17O", "quadrupole_coupling_size_MHz": 8.81, "highest_NQR_line_MHz": 2.64}, "O4": {"Vzz_1e21_V_per_m2": -2.94, "asymmetry": 0.16, "isotope": "17O", "quadrupole_coupling_size_MHz": 1.82, "highest_NQR_line_MHz": 0.543}, "O5": {"Vzz_1e21_V_per_m2": 13.8, "asymmetry": 0.13, "isotope": "17O", "quadrupole_coupling_size_MHz": 8.51, "highest_NQR_line_MHz": 2.55}, "O6": {"Vzz_1e21_V_per_m2": 13.0, "asymmetry": 0.32, "isotope": "17O", "quadrupole_coupling_size_MHz": 8.03, "highest_NQR_line_MHz": 2.36}, "O7": {"Vzz_1e21_V_per_m2": -3.12, "asymmetry": 0.03, "isotope": "17O", "quadrupole_coupling_size_MHz": 1.93, "highest_NQR_line_MHz": 0.58}, "O8": {"Vzz_1e21_V_per_m2": 14.1, "asymmetry": 0.29, "isotope": "17O", "quadrupole_coupling_size_MHz": 8.72, "highest_NQR_line_MHz": 2.57}, "O9": {"Vzz_1e21_V_per_m2": 12.6, "asymmetry": 0.2, "isotope": "17O", "quadrupole_coupling_size_MHz": 7.8, "highest_NQR_line_MHz": 2.32}, "O10": {"Vzz_1e21_V_per_m2": 12.6, "asymmetry": 0.29, "isotope": "17O", "quadrupole_coupling_size_MHz": 7.79, "highest_NQR_line_MHz": 2.3}, "O11": {"Vzz_1e21_V_per_m2": 14.7, "asymmetry": 0.09, "isotope": "17O", "quadrupole_coupling_size_MHz": 9.07, "highest_NQR_line_MHz": 2.72}}}, "structure": {"cell": {"a": 15.101, "b": 6.348, "c": 9.246, "beta": 93.2}, "sites": [["V", "4e", 0.0867, 0.0176, 0.3583], ["V", "4e", 0.3406, 0.5516, 0.6494], ["Se", "4e", 0.1167, 0.5093, 0.2857], ["Se", "4e", 0.2995, 0.1356, 0.4634], ["Se", "4e", 0.447, 0.645, 0.3646], ["O", "4e", 0.0394, 0.5103, 0.1387], ["O", "4e", 0.0755, 0.1841, 0.8905], ["O", "4e", 0.0847, 0.7173, 0.3859], ["O", "4e", 0.109, 0.0274, 0.1962], ["O", "4e", 0.1955, 0.0256, 0.4661], ["O", "4e", 0.2742, 0.1078, 0.0057], ["O", "4e", 0.2739, 0.7224, 0.7031], ["O", "4e", 0.3113, 0.1767, 0.283], ["O", "4e", 0.385, 0.727, 0.5065], ["O", "4e", 0.4387, 0.6121, 0.7766], ["O", "4e", 0.449, 0.1678, 0.0663]], "relaxed_in": "r²SCAN", "starting_structure": "a calculated one from the Materials Project"}, "ground_state": {"method": "r²SCAN", "program": "dft", "energy_above_hull_meV_per_atom": 0, "magnetic_order": "none"}, "notes_on_the_results": {"notes": ["By Löwdin's projections, V1's d orbitals hold 3.19 electrons, and dxy + dx²−y² − (dxz + dyz)/2 − dz² is +0.13, with z along the axis of Vzz; V2's d orbitals hold 3.18 electrons, and dxy + dx²−y² − (dxz + dyz)/2 − dz² is −0.20, with z along the axis of Vzz. These counts move charge from anions to cations, so they compare only between sites with like neighbours, and to about 0.03 electron. A positive imbalance makes Vzz more positive, but uneven p orbitals, which aren't counted, often outweigh it."]}, "run_times": {"this_property": ["r²SCAN single point with electric field gradients (64 atoms, 50 k-points): 46 s on 16 vCPUs (AMD EPYC).", "r²SCAN single point (64 atoms, 50 k-points): 76 s on 16 vCPUs (AMD EPYC).", "Together these used 33 vCPU-minutes."]}}